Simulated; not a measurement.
{"series": "A molecule breaks one of a surface atom's bonds (the etchant: H₂O; the proton's relay: NH₃; the surface: Si(100)-(2×1), with one H on each dimer atom; the site: 1; the atom's end groups at first: (OH); the kind of bond: one to the solid; the earlier steps' gas: H₂O)", "what_changes": "the number of earlier steps on that atom, and where an atom has unlike bonds the one that breaks", "about": "These values are gathered from the members' own records, and the series may have further members that aren't given here. A pair of members is compared in the methods that have both. The methods disagree on it if two put it in opposite orders, each by more than any stated margin, and it's otherwise too close to tell if one is within that margin. Signs are counted likewise. A percentage is null where the mean size is within the margin. Agreement between methods doesn't show that they're right.", "quantities": [{"quantity": "the adsorption energy, in eV", "methods_and_checks": ["Plane-wave PAW DFT on slabs in the DFT code, with no zero-point terms. A learned potential proposed the structures, r²SCAN+rVV10 converged them, and any other method is a single point on those. Where 17 saddles from the same search were set against experiments, mostly for small molecules on silicon and metals, r²SCAN+rVV10's energy from the gas was off by 0.38 eV on average (70% of their mean size), and too low in 16. Against seven measured activation energies of eliminations from silanes, halodisilanes and germanes in the gas, r²SCAN+rVV10 with zero-point terms was off by 0.18 eV on average (8%), and missed our mark on the changes between like reactions (0.28 eV off, or about 100% of their mean size). On those molecules ωB97M-V (7%) and CCSD(T) (5%) met our marks. The highest step of one atom's removal didn't predict the measured activation energies of eight whole etches of Si and SiO₂, and missed our mark. Three of those, all by halogens or their atoms, had a stage for which no path to a stable product was found, and the other five were off by 0.8 eV on average (about 80%). RPBE has no dispersion term, so can put a state that dispersion binds, as it does a large adsorbed molecule, far too high. The methods' agreement is therefore also counted without it. A value “on a cluster” is a hybrid's on the slab, corrected to the named method on a cluster that is cut from it, and so isn't independent of that hybrid's."], "members": [{"member": "0, (*Si)₂(*SiH)Si(OH), bond to *SiH (a dimer bond)", "note": "Its own record lists a doubt.", "r²SCAN+rVV10": -1.07, "CCSD(T) on a cluster": -0.99, "HSE06-D3(BJ)": -1.03, "rev-vdW-DF2": -1.01, "RPBE": -0.27, "ωB97M-V": -1.0}, {"member": "1, (*Si)₂Si(OH)₂, bond to *Si (a back bond)", "note": "Its own record lists a doubt.", "r²SCAN+rVV10": -1.05, "CCSD(T) on a cluster": -0.95, "HSE06-D3(BJ)": -1.03, "rev-vdW-DF2": -1.01, "RPBE": -0.44, "ωB97M-V on a cluster": -0.97}, {"member": "2, (*Si)Si(OH)₃, bond to *Si (a back bond)", "note": "Its own record lists a doubt. Earlier steps left its group in a pit, and the value includes the relief of any strain there.", "r²SCAN+rVV10": -1.0, "CCSD(T) on a cluster": -0.92, "HSE06-D3(BJ)": -0.99, "rev-vdW-DF2": -0.99, "RPBE": -0.45, "ωB97M-V": -0.92}], "agreement": {"margin": 0.03, "all methods but CCSD(T) on a cluster and RPBE and ωB97M-V on a cluster": {"on_each_member's_sign": {"agree": 3, "disagree": 0}, "on_each_pair's_order": {"agree": 0, "disagree": 0, "too_close_to_tell": 3}}, "all methods": {"on_each_member's_sign": {"agree": 3, "disagree": 0}, "on_each_pair's_order": {"agree": 0, "disagree": 2, "too_close_to_tell": 1}}, "HSE06-D3(BJ) against r²SCAN+rVV10": {"on_each_member's_sign": {"agree": 3, "disagree": 0}, "on_each_pair's_order": {"agree": 2, "disagree": 0, "too_close_to_tell": 1}, "mean_difference": 0.0233, "mean_absolute_difference_as_percent_of_the_mean_size": 2.2, "mean_absolute_difference_in_changes_between_members_as_percent_of_their_mean_size": 42.9}, "rev-vdW-DF2 against r²SCAN+rVV10": {"on_each_member's_sign": {"agree": 3, "disagree": 0}, "on_each_pair's_order": {"agree": 0, "disagree": 0, "too_close_to_tell": 3}, "mean_difference": 0.0367, "mean_absolute_difference_as_percent_of_the_mean_size": 3.5, "mean_absolute_difference_in_changes_between_members_as_percent_of_their_mean_size": 71.4}, "ωB97M-V against r²SCAN+rVV10": {"on_each_member's_sign": {"agree": 2, "disagree": 0}, "on_each_pair's_order": {"agree": 1, "disagree": 0}, "mean_difference": 0.075, "mean_absolute_difference_as_percent_of_the_mean_size": 7.2, "mean_absolute_difference_in_changes_between_members_as_percent_of_their_mean_size": 14.3}, "CCSD(T) on a cluster against r²SCAN+rVV10": {"on_each_member's_sign": {"agree": 3, "disagree": 0}, "on_each_pair's_order": {"agree": 1, "disagree": 0, "too_close_to_tell": 2}, "mean_difference": 0.0867, "mean_absolute_difference_as_percent_of_the_mean_size": 8.3, "mean_absolute_difference_in_changes_between_members_as_percent_of_their_mean_size": 28.6}, "RPBE against r²SCAN+rVV10": {"on_each_member's_sign": {"agree": 3, "disagree": 0}, "on_each_pair's_order": {"agree": 0, "disagree": 1, "too_close_to_tell": 2}, "mean_difference": 0.653, "mean_absolute_difference_as_percent_of_the_mean_size": 62.8, "mean_absolute_difference_in_changes_between_members_as_percent_of_their_mean_size": 357.1}}}, {"quantity": "the reaction energy, in eV", "methods_and_checks": ["Plane-wave PAW DFT on slabs in the DFT code, with no zero-point terms. A learned potential proposed the structures, r²SCAN+rVV10 converged them, and any other method is a single point on those. Where 17 saddles from the same search were set against experiments, mostly for small molecules on silicon and metals, r²SCAN+rVV10's energy from the gas was off by 0.38 eV on average (70% of their mean size), and too low in 16. Against seven measured activation energies of eliminations from silanes, halodisilanes and germanes in the gas, r²SCAN+rVV10 with zero-point terms was off by 0.18 eV on average (8%), and missed our mark on the changes between like reactions (0.28 eV off, or about 100% of their mean size). On those molecules ωB97M-V (7%) and CCSD(T) (5%) met our marks. The highest step of one atom's removal didn't predict the measured activation energies of eight whole etches of Si and SiO₂, and missed our mark. Three of those, all by halogens or their atoms, had a stage for which no path to a stable product was found, and the other five were off by 0.8 eV on average (about 80%). RPBE has no dispersion term, so can put a state that dispersion binds, as it does a large adsorbed molecule, far too high. The methods' agreement is therefore also counted without it. A value “on a cluster” is a hybrid's on the slab, corrected to the named method on a cluster that is cut from it, and so isn't independent of that hybrid's."], "members": [{"member": "0, (*Si)₂(*SiH)Si(OH), bond to *SiH (a dimer bond)", "note": "Its own record lists a doubt.", "r²SCAN+rVV10": -1.12, "CCSD(T) on a cluster": -1.16, "HSE06-D3(BJ)": -0.98, "rev-vdW-DF2": -0.99, "RPBE": -0.39, "ωB97M-V": -1.23}, {"member": "1, (*Si)₂Si(OH)₂, bond to *Si (a back bond)", "note": "Its own record lists a doubt. It's to the lowest product found, which is at another bond or site than the path. The path's own is -0.84 eV in r²SCAN+rVV10.", "r²SCAN+rVV10": -0.91, "CCSD(T) on a cluster": -0.88, "HSE06-D3(BJ)": -0.73, "rev-vdW-DF2": -0.77, "RPBE": -0.3, "ωB97M-V on a cluster": -0.96}, {"member": "2, (*Si)Si(OH)₃, bond to *Si (a back bond)", "note": "Its own record lists a doubt. Earlier steps left its group in a pit, and the value includes the relief of any strain there.", "r²SCAN+rVV10": -1.1, "CCSD(T) on a cluster": -1.1, "HSE06-D3(BJ)": -0.88, "rev-vdW-DF2": -0.99, "RPBE": -1.63, "ωB97M-V": -1.09}], "agreement": {"margin": 0.03, "all methods but CCSD(T) on a cluster and RPBE and ωB97M-V on a cluster": {"on_each_member's_sign": {"agree": 3, "disagree": 0}, "on_each_pair's_order": {"agree": 2, "disagree": 0, "too_close_to_tell": 1}}, "all methods": {"on_each_member's_sign": {"agree": 3, "disagree": 0}, "on_each_pair's_order": {"agree": 2, "disagree": 1}}, "HSE06-D3(BJ) against r²SCAN+rVV10": {"on_each_member's_sign": {"agree": 3, "disagree": 0}, "on_each_pair's_order": {"agree": 2, "disagree": 0, "too_close_to_tell": 1}, "mean_difference": 0.18, "mean_absolute_difference_as_percent_of_the_mean_size": 17.3, "mean_absolute_difference_in_changes_between_members_as_percent_of_their_mean_size": 38.1}, "rev-vdW-DF2 against r²SCAN+rVV10": {"on_each_member's_sign": {"agree": 3, "disagree": 0}, "on_each_pair's_order": {"agree": 2, "disagree": 0, "too_close_to_tell": 1}, "mean_difference": 0.127, "mean_absolute_difference_as_percent_of_the_mean_size": 12.1, "mean_absolute_difference_in_changes_between_members_as_percent_of_their_mean_size": 14.3}, "ωB97M-V against r²SCAN+rVV10": {"on_each_member's_sign": {"agree": 2, "disagree": 0}, "on_each_pair's_order": {"agree": 0, "disagree": 0, "too_close_to_tell": 1}, "mean_difference": -0.05, "mean_absolute_difference_as_percent_of_the_mean_size": 5.4, "mean_absolute_difference_in_changes_between_members_as_percent_of_their_mean_size": null}, "CCSD(T) on a cluster against r²SCAN+rVV10": {"on_each_member's_sign": {"agree": 3, "disagree": 0}, "on_each_pair's_order": {"agree": 2, "disagree": 0, "too_close_to_tell": 1}, "mean_difference": -0.00333, "mean_absolute_difference_as_percent_of_the_mean_size": 2.2, "mean_absolute_difference_in_changes_between_members_as_percent_of_their_mean_size": 33.3}, "RPBE against r²SCAN+rVV10": {"on_each_member's_sign": {"agree": 3, "disagree": 0}, "on_each_pair's_order": {"agree": 2, "disagree": 0, "too_close_to_tell": 1}, "mean_difference": 0.27, "mean_absolute_difference_as_percent_of_the_mean_size": 59.7, "mean_absolute_difference_in_changes_between_members_as_percent_of_their_mean_size": 600.0}}}]}